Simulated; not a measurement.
{"formula": "KAgZnSe2", "space_group": "Cmme", "property": "effective masses", "method": {"name": "r²SCAN+rVV10 without spin–orbit coupling or phonons, as the bare bands' conductivity masses, averaged over each edge's carriers at 300 K", "program": "The DFT code and BoltzTraP2 26.3.1", "known_error": "In our tests against HSE06 with spin–orbit coupling, r²SCAN's mean masses were 8% off for the electrons of 12 semiconductors and 13% off for the holes of nine, which were mostly too light."}, "notes": ["A carrier's mass is the harmonic mean over directions.", "The distance to the next band is the least at one k-point, among the states within 0.1 eV of the edge.", "The remaining notes are on the crystal's structure and ground state.", "r²SCAN+rVV10 puts Cu's and Ag's filled d levels too high, so such a compound's gap is typically 0.6 to 1.1 eV too narrow, and can close."], "structure": {"cell": {"a": 5.838, "b": 13.692, "c": 6.526}, "sites": [["K", "4g", 0, 0.25, 0.2593], ["Ag", "4c", 0, 0, 0], ["Zn", "4b", 0.25, 0, 0.5], ["Se", "8m", 0, 0.1122, 0.7017]], "relaxed_in": "r²SCAN+rVV10", "starting_structure": "a calculated one from the Alexandria database"}, "values": {"electron_mass_mₑ": 0.28, "electron_masses_by_direction_mₑ": {"along b": 0.23, "along c": 0.31, "along a": 0.32}, "electron_density_of_states_mass_mₑ": 0.28, "effective_density_of_conduction_states_at_300_K_per_cm3": 3.7e+18, "conduction_bottom_at": "Γ", "distance_to_the_next_conduction_band_eV": 0.94, "hole_mass_mₑ": 0.58, "hole_masses_by_direction_mₑ": {"along a": 0.28, "along b": 1.2, "along c": 1.2}, "hole_density_of_states_mass_mₑ": 0.71, "effective_density_of_valence_states_at_300_K_per_cm3": 1.5e+19, "valence_top_at": "Γ", "distance_to_the_next_valence_band_eV": 0.72}, "ground_state": {"method": "r²SCAN+rVV10", "program": "dft", "energy_above_hull_meV_per_atom": 43, "magnetic_order": "none"}, "run_times": {"this_property": ["r²SCAN+rVV10 single point with band energies (10 atoms, 36 k-points, bands at 42 k-points): 17 s on 4 vCPUs (Intel Xeon).", "r²SCAN+rVV10 single point with band energies, 5 runs (10 atoms, 36 k-points): from 11 s (bands at 195 k-points) to 34 s (bands at 320 k-points) on 16 vCPUs (Intel Xeon), summing to 87 s.", "BoltzTraP2, band interpolation and Boltzmann transport (10 atoms, 2 bands, 616 irreducible k-points): 17 s on 4 vCPUs (Intel Xeon).", "Together these used 25 vCPU-minutes."]}}